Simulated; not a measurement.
{"formula": "CaCd2As2", "space_group": "P-3m1", "property": "Seebeck coefficient against doping and temperature", "of": {"carriers": "holes"}, "method": {"name": "Boltzmann equation at a constant relaxation time, on r²SCAN's bands with spin–orbit coupling", "program": "The DFT code and BoltzTraP2 26.3.1", "known_error": "In our tests on 18 doped crystals with gaps under 1 eV in r²SCAN, it missed 76 measured coefficients by 24 μV/K in the median, and nine in ten by under 100."}, "notes": ["BoltzTraP2 interpolated the bands from 209 k-points that symmetry leaves distinct, and misses further points near the edges by about 1 meV.", "Each mass is that of one parabolic band with as many holes and the same conductivity or Seebeck coefficient. Those are of the holes alone, and count the undoped crystal's own among them.", "The values without an axis are for grains of all orientations side by side.", "While one sign of carrier conducts, the coefficient depends on how the relaxation time changes with energy, and not on its length. The second set of values has scattering in proportion to the density of states, which in doped crystals missed measurements by more, nearly always falling short, and sometimes had the wrong sign.", "Doping only moves the Fermi level in the static crystal's bands, which is crude at 10²¹ per cm³. Phonon drag and polarons are left out, and whether the crystal can be so doped or so heated isn't calculated."], "caution": "Some of these results are doubtful; see the notes after them.", "values": {"net_doping_per_cm3": [1e+18, 1e+19, 1e+20, 1e+21], "seebeck_coefficient_microvolt_per_K": {"300 K": [384, 222, 108, 36], "600 K": [543, 352, 183, 68], "900 K": [360, 420, 239, 97]}, "seebeck_coefficient_with_scattering_by_density_of_states_microvolt_per_K": {"300 K": [248, 86, 60, 18], "600 K": [395, 218, 101, 34], "900 K": [-231, 275, 147, 50]}, "seebeck_coefficient_by_axis_microvolt_per_K": {"a": {"300 K": [361, 200, 104, 37], "600 K": [529, 340, 180, 71], "900 K": [278, 415, 239, 100]}, "c": {"300 K": [465, 281, 114, 33], "600 K": [571, 374, 186, 64], "900 K": [546, 429, 238, 91]}}, "conductivity_over_relaxation_time_1e18_per_ohm_m_s": {"300 K": [0.069, 0.59, 4.9, 45], "600 K": [0.052, 0.51, 4.8, 44], "900 K": [0.065, 0.49, 4.7, 44]}, "conductivity_over_relaxation_time_by_axis_1e18_per_ohm_m_s": {"a": {"300 K": [0.081, 0.65, 4.6, 43], "600 K": [0.053, 0.51, 4.5, 43], "900 K": [0.068, 0.47, 4.5, 42]}, "c": {"300 K": [0.045, 0.47, 5.6, 48], "600 K": [0.052, 0.52, 5.4, 47], "900 K": [0.06, 0.52, 5.2, 46]}}, "undoped_seebeck_coefficient_microvolt_per_K": {"600 K": -394, "900 K": -266}, "undoped_seebeck_coefficient_with_scattering_by_density_of_states_microvolt_per_K": {"600 K": -565, "900 K": -380}, "undoped_seebeck_coefficient_by_axis_microvolt_per_K": {"a": {"600 K": -464, "900 K": -337}, "c": {"600 K": -29, "900 K": 136}}, "undoped_conductivity_over_relaxation_time_1e18_per_ohm_m_s": {"600 K": 0.0035, "900 K": 0.064}, "undoped_conductivity_over_relaxation_time_by_axis_1e18_per_ohm_m_s": {"a": {"600 K": 0.0044, "900 K": 0.081}, "c": {"600 K": 0.0017, "900 K": 0.029}}, "undoped_carriers_of_each_sign_per_cm3": {"600 K": 1.2e+16, "900 K": 2.8e+17}, "fermi_level_below_the_valence_band_top_eV": {"300 K": [-0.04, 0.03, 0.13, 0.41], "600 K": [-0.17, -0.05, 0.1, 0.4], "900 K": [-0.32, -0.14, 0.06, 0.38]}, "conductivity_mass_in_electron_masses": {"300 K": [0.41, 0.48, 0.57, 0.63], "600 K": [0.54, 0.55, 0.58, 0.64], "900 K": [0.58, 0.58, 0.6, 0.65]}, "seebeck_mass_in_electron_masses": {"300 K": [0.43, 0.54, 0.85, 1.2], "600 K": [0.74, 0.77, 0.89, 1.2], "900 K": [0.89, 0.9, 0.96, 1.2]}, "highest_power_factor_over_relaxation_time_1e10_W_per_m_K2_s": {"300 K": 5.8, "600 K": 21, "900 K": 41}, "doping_at_that_power_factor_per_cm3": {"300 K": 1e+20, "600 K": 9e+20, "900 K": 9e+20}, "seebeck_coefficient_at_that_power_factor_microvolt_per_K": {"300 K": 106, "600 K": 74, "900 K": 105}, "with_a_coefficient_of_at_least_100_microvolt_per_K": {"highest_power_factor_over_relaxation_time_1e10_W_per_m_K2_s": {"600 K": 20}, "doping_at_that_power_factor_per_cm3": {"600 K": 4e+20}, "seebeck_coefficient_at_that_power_factor_microvolt_per_K": {"600 K": 100}}, "gap_of_these_bands_eV": 0.68}, "structure": {"cell": {"a": 4.408, "c": 7.197}, "sites": [["Ca", "1a", 0, 0, 0], ["Cd", "2d", "1/3", "2/3", 0.3661], ["As", "2d", "1/3", "2/3", 0.7625]], "relaxed_in": "r²SCAN", "starting_structure": "a measured one from the Crystallography Open Database"}, "ground_state": {"method": "r²SCAN", "program": "dft", "energy_above_hull_meV_per_atom": 0, "magnetic_order": "none"}, "notes_on_the_results": {"notes": ["The undoped crystal's own electrons and holes change the coefficient by 10 μV/K or more up to 10¹⁸ per cm³ at 900 K, and the second set's often at heavier doping and lower temperature too. Those values hang on the gap, and on giving electrons and holes the same relaxation time. r²SCAN usually makes a gap too narrow. HSE06 gives these bands a gap of 0.87 eV.", "The bands have a gap of 0.68 eV, against a gap of 0.77 eV without spin–orbit coupling.", "Within 0.3 eV of their top, the valence bands have maxima at Γ (one valley) and at Γ (one valley, 0.09 eV lower).", "The undoped values hang on the gap, and the coefficient above all on the assumption that electrons and holes have the same relaxation time. At 600 K they hold only for a perfect crystal, since a real one's defects can outnumber so few carriers. At 300 K the gap is too wide for the sums to give them.", "The highest power factor is sought among the dopings of 10¹⁷ to 10²¹ per cm³ that give the coefficient the carriers' own sign, and leave the Fermi level within 0.5 eV of the gap. At 600 K its coefficient is under 100 μV/K in size, so the carriers' own conduction of heat would leave a poor thermoelectric.", "The remaining notes are on the crystal's structure and ground state.", "At its size, the gap in r²SCAN is typically 20 to 40% too narrow, by our tests, and can be under half the real one."]}, "run_times": {"this_property": ["r²SCAN+SOC single point with band energies, 3 runs (5 atoms, 196 k-points): from 9 s (bands at 54 k-points) to 10 s (bands at 71 k-points) on 16 vCPUs (AMD EPYC), summing to 29 s.", "r²SCAN+SOC single point with band energies (5 atoms, 196 k-points, bands at 20 k-points): 20 s on 4 vCPUs (AMD EPYC).", "BoltzTraP2, band interpolation and Boltzmann transport (5 atoms, 6 bands, 209 irreducible k-points): 18 s on 4 vCPUs (AMD EPYC).", "BoltzTraP2, band interpolation and search for valleys (5 atoms, 6 bands, 209 irreducible k-points): 16 s on 4 vCPUs (AMD EPYC).", "Together these used 11 vCPU-minutes."]}}